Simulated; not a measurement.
{"formula": "MnGeSe3", "space_group": "P2_1/m", "property": "relaxed structure and formation energy", "method": {"name": "r²SCAN+rVV10", "program": "dft", "known_error": "On layered crystals in our tests, it missed measured formation enthalpies by 0.08 eV per atom and volumes by 1.9% on average. Its competing phases and elements may have used one too. Put on one zero, their energies agreed within 0.13 meV per atom in nine of ten, but about one magnetic run in fifty ended in another state."}, "notes": ["A learned potential took the relaxation's first steps, and DFT finished it. No distortion of lower symmetry was looked for, except any that an order of spins or orbitals brings, so the crystal may be unstable against one.", "The hull is built from a list of measured and predicted phases of these elements, in the same method. Most of those were relaxed by a learned potential and then loosely by DFT, which in a few left the potential's cell as it was.", "In our tests the cohesive energies of 22 transition metals missed by 0.4 eV per atom on average, and a compound carries its elements' errors in proportion.", "The states at the Fermi level are averaged over about 0.1 eV.", "A label such as Se1 counts that element's sites, in the structure's order.", "Our list of phases has no other structure of this formula, so none was compared.", "Without a U, r²SCAN+rVV10 can turn an insulating sulfide or selenide with moments into a metal, as r²SCAN did GaV₄S₈ in our tests, though most such metals had no gap in HSE06 either.", "r²SCAN+rVV10 can give a metal moments that are too large, or that the real one lacks, and can choose the wrong order."], "structure": {"cell": {"a": 6.471, "b": 3.654, "c": 9.207, "beta": 89.86}, "sites": [["Mn", "2e", 0.0768, 0.25, 0.3262], ["Ge", "2e", 0.425, 0.25, 0.6979], ["Se", "2e", 0.0823, 0.25, 0.825], ["Se", "2e", 0.3978, 0.25, 0.1648], ["Se", "2e", 0.7719, 0.25, 0.5097]], "relaxed_in": "r²SCAN+rVV10", "before_relaxation": {"source": "a calculated one from the Alexandria database", "space_group": "P2_1/m", "cell": {"a": 6.556, "b": 3.675, "c": 9.654, "beta": 90.15}, "sites": [["Mn", "2e", 0.0744, 0.25, 0.3336], ["Ge", "2e", 0.4284, 0.25, 0.6875], ["Se", "2e", 0.083, 0.25, 0.8088], ["Se", "2e", 0.3874, 0.25, 0.1809], ["Se", "2e", 0.7809, 0.25, 0.5108]]}}, "values": {"formation_energy_eV_per_atom": -0.49, "energy_above_hull_meV_per_atom": 63, "cohesive_energy_eV_per_atom": 3.62, "band_gap_eV": 0.0, "states_at_fermi_level_per_eV_per_atom": 0.41, "unenhanced_sommerfeld_coefficient_mJ_per_K2_per_mol_of_atoms": 0.96, "density_g_per_cm3": 5.56, "volume_Å3_per_atom": 21.77, "magnetic_order": "ferromagnetic", "kind_of_order_is_decided_in_this_method": true, "net_moment_μB_per_formula_unit": 3.34, "dimensions_of_bonding": 2, "is_polar": false, "nearest_neighbours_Å": {"Ge–Se": 2.5, "Mn–Se": 2.52}, "neighbours": {"Mn": "6 Se at 2.52 to 2.59 Å [MnSe₆ octahedron, angles 85 to 93°]", "Ge": "6 Se (3 at 2.50, 1 at 2.83 and 2 at 2.94 Å)", "Se1": "1 Ge at 2.50 Å and 2 Mn at 2.52 Å", "Se2": "2 Ge at 2.50 Å and 1 Mn at 2.55 Å", "Se3": "3 Mn (2 at 2.57 and 1 at 2.59 Å) and 3 Ge (1 at 2.83 and 2 at 2.94 Å)"}, "shortest_distances_of_other_pairs_Å": {"Mn–Mn": 3.65, "Ge–Ge": 3.65, "Mn–Ge": 3.71}, "lowest_mixture_of_other_formulas": [{"formula": "GeSe2", "space_group": "I-42d", "share_of_atoms": 0.6, "formation_energy_eV_per_atom": -0.301, "structure_is_from": "the Materials Project"}, {"formula": "MnSe", "space_group": "P6_3/mmc", "share_of_atoms": 0.4, "formation_energy_eV_per_atom": -0.93, "structure_is_from": "the Materials Project"}], "energy_above_that_mixture_meV_per_atom": 63}, "notes_on_the_results": {"notes": ["Through its 6 Se, Mn shares edges with 4 Mn and 5 Ge, and corners with 3 Ge. Through its 6 Se, Ge shares edges with 5 Mn and 4 Ge, and corners with 3 Mn.", "The strongest bonds, judged by their lengths, form layers, and the shortest contact between those is Se–Se at 3.74 Å.", "The formation energy is relative to antiferromagnetic δ-Mn (lower in r²SCAN+rVV10 than its usual form), diamond Ge and trigonal Se."]}, "run_times": {"relaxation_and_ground_state": ["The learned potential PET-OMat, first guess at the structure, which DFT may not use (10 atoms): 9 s on 4 vCPUs (AMD EPYC).", "r²SCAN+rVV10 single point (10 atoms, 40 k-points, spin-polarised): 18 s on 4 vCPUs (AMD EPYC).", "r²SCAN+rVV10 single point, 15 runs (spin-polarised, light settings): from 12 s (10 atoms, 216 k-points) to 74 s (40 atoms, 72 k-points) on 16 vCPUs (AMD EPYC), summing to 5.2 min.", "r²SCAN+rVV10 relaxation, 10 runs (spin-polarised): from 29 s (10 atoms, 400 k-points, 3 steps) to 3.6 min (40 atoms, 128 k-points, 3 steps) on 16 vCPUs (AMD EPYC), summing to 16 min.", "r²SCAN+rVV10 single point with band energies (10 atoms, 512 k-points, bands at 288 k-points, spin-polarised): 65 s on 16 vCPUs (AMD EPYC).", "Together these used 5.9 vCPU-hours."]}}